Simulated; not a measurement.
{"material": "amorphous SiO₂/largely crystalline HfO₂ with an oxide layer of 50% Ho and 50% W", "family": "dipole layers between amorphous silica and largely crystalline hafnia", "design": {"dopant": "W", "codopant": "Ho", "share": 50}, "added_cations_1e14_per_cm2": {"Ho": 3.63, "W": 3.63}, "method": "Learned potentials made this structure. NEP89 quenched the two films, and PET-MAD relaxed them, and then, with every mass set to 25 u, melted the middle of the stack at 5000 K, held it at 3200 K for 4.5 ps, cooled it to 1400 K in 9 ps and then to 100 K, and relaxed it. r²SCAN in our DFT code at 500 eV (PAW, Γ point, dipole correction) then relaxed it for up to 12 steps, towards 0.12 eV/Å. Atoms tagged 0 stayed where the potentials put them, and those tagged 2 moved as one body. The undoped stacks' and crystalline oxides' values were calculated beforehand in our DFT code, with the same PAW files. A threshold shift is the vacuum step of a blank, which is the same stack with a layer of HfO₂, less this stack's. The learned potential is poor for open 4f shells, so it melted Y in place of Ho, and only the DFT relaxation tells the two apart. There Ho is trivalent, with its 4f electrons held in the core, so their levels are left out of the gap.", "check_against_measurements": "This method missed its check: for six elements, differences between mean shifts were 0.32 V off, where 0.25 was allowed and predicting no change gives 0.44. That supports a large change's direction, and not its size. The other quantities are unchecked. No measured shift was compared for Ho. No measured shift was compared for W.", "limits": "There is no silicon channel, gate metal or fixed charge, and the layer was put at the interface by hand. The potentials have no explicit long-range electrostatics. PET-MAD's energies favour large dipoles more than r²SCAN's do, so it probably exaggerates differences between layers. The slab's free faces can set its gap. The melt's height is fixed by an assumed volume for each oxide, which the added thickness mostly repeats.", "note": "This is one small glass. Its step scatters from glass to glass by 0.6 to 1.2 V, depending on the layer, so only the mean of many is a prediction. A state's shares are as our DFT code divides it among the atoms, and another division would give other shares.", "caution": "Some of these results are doubtful; see the notes after them.", "zero_of_the_shifts": "The blank only adds HfO₂ to HfO₂, which should shift nothing, yet its vacuum step lies 0.26 ± 0.05 V from that of the stack with no layer, for an unknown cause. So the zero of these shifts is unsure by about that much, and those from the blank were mostly more negative than the measured ones. This layer's mean shift is negative from the blank and positive from the stack with no layer, so the calculation doesn't show which way it moves a threshold.", "threshold_shift_of_all_cells_V": {"mean": -0.226, "standard_error": 0.082, "cells": 126, "mean_from_the_stack_with_no_layer": 0.037}, "r2SCAN": {"vacuum_step_hafnia_less_silica_eV": -0.968, "slab_gap_eV": 3.294, "highest_filled_state_shares": {"O": 0.95, "Si": 0.0, "Hf": 0.05, "W": 0.0, "Ho": 0.0}, "lowest_empty_state_shares": {"O": 0.4, "Si": 0.01, "Hf": 0.02, "W": 0.55, "Ho": 0.02}, "threshold_shift_V": -0.414, "largest_force_left_eV_per_angstrom": 0.09, "dopants": {"Ho": {"effective_coordination_number": 4.62, "oxygen_bond_angstrom": 2.207, "share_of_its_oxygens_on_Si": 0.43, "share_of_its_oxygens_on_Hf": 0.24}, "W": {"effective_coordination_number": 4.28, "oxygen_bond_angstrom": 1.809, "share_of_its_oxygens_on_Si": 0.22, "share_of_its_oxygens_on_Hf": 0.28}}, "Si_O_Si_bridges": 43, "oxygens_on_one_Si": 10, "O_O_bonds": 0}, "structure_from_the_learned_potentials": {"cell_angstrom": [10.5, 10.5, 30.0], "elements": "O O O O O O O O Si O Si O O O Si O Si O O Si O Si O O Si Si Si O O O Si O O O Si O Si O O O Si O O O O O O O O Si Si Si Si O Si O O O O Si O O Si O Si O Si O O O Si Si Hf O O Hf Hf O O O O Hf O O O O O Hf O Hf O O O O Hf O O Hf O Hf O Hf O O O O O O Hf O O O O Hf Hf Hf O Hf O O Hf O O O Hf O Hf O O O Hf Hf O O Hf O Hf O O O Hf O Hf O O O O O W O W Ho O O W O O Ho O O O O Ho O Ho O O O W O", "tags": "00101010110110110010100000011110010101010110100010100010111100111010101121212222121221211112112121121212221122221211212211212212212211211112121111111111111111111111111111", "positions_angstrom": [[5.346, 7.885, 5.542], [6.791, 5.822, 5.942], [7.593, 10.073, 10.415], [0.037, 2.566, 6.758], [6.436, 6.077, 12.4], [3.437, 4.273, 8.177], [8.713, 4.895, 12.225], [1.665, 0.792, 5.789], [2.88, 8.955, 10.915], [7.336, 1.988, 10.396], [1.586, 2.216, 6.552], [7.285, 4.992, 10.005], [9.268, 8.074, 9.999], [2.336, 8.826, 7.288], [8.137, 0.824, 9.528], [2.65, 2.295, 12.112], [7.77, 0.373, 6.39], [4.191, 5.452, 5.918], [6.354, 3.587, 12.099], [1.474, 7.513, 7.764], [5.224, 1.228, 11.967], [8.383, 5.905, 6.212], [7.542, 0.557, 7.986], [5.347, 9.317, 7.738], [9.937, 8.491, 6.002], [5.214, 8.133, 8.853], [2.143, 9.734, 5.927], [0.709, 4.144, 12.174], [3.154, 8.119, 12.205], [3.871, 8.422, 9.72], [7.801, 8.514, 10.588], [5.153, 6.782, 7.937], [8.458, 3.424, 8.077], [1.805, 3.43, 10.05], [2.932, 2.97, 8.992], [3.027, 0.099, 10.984], [5.375, 6.476, 6.34], [7.836, 8.199, 12.174], [8.534, 5.994, 7.837], [1.222, 9.046, 10.585], [9.028, 3.075, 6.579], [7.434, 1.49, 13.176], [9.85, 4.848, 9.886], [8.937, 9.77, 6.091], [0.2, 6.643, 11.611], [9.098, 7.178, 5.465], [3.725, 9.862, 5.486], [1.899, 6.135, 6.985], [9.712, 0.95, 9.776], [8.52, 4.809, 8.947], [7.07, 7.363, 13.332], [2.922, 4.879, 6.746], [5.168, 9.394, 6.109], [10.449, 7.977, 7.456], [0.78, 9.616, 14.519], [0.84, 8.941, 5.223], [6.504, 7.884, 9.823], [3.297, 4.928, 11.854], [0.938, 9.955, 12.994], [2.204, 3.838, 11.609], [6.382, 10.398, 5.676], [2.355, 1.893, 7.938], [0.302, 7.696, 10.381], [4.094, 2.262, 9.871], [6.651, 2.006, 11.871], [8.192, 1.866, 5.882], [3.824, 1.477, 11.269], [2.261, 3.598, 5.954], [1.305, 7.009, 9.289], [8.988, 4.465, 5.727], [10.128, 5.123, 11.473], [7.2, 4.857, 11.624], [3.929, 2.458, 24.352], [4.225, 5.974, 19.034], [2.64, 4.211, 24.722], [2.847, 9.424, 20.6], [1.264, 4.21, 23.252], [0.141, 9.46, 22.956], [7.921, 5.953, 22.762], [7.916, 9.455, 22.761], [1.497, 2.429, 19.277], [3.926, 9.458, 24.353], [3.529, 7.223, 16.74], [5.394, 5.959, 22.954], [5.08, 7.708, 24.773], [6.74, 4.224, 21.109], [2.667, 9.458, 22.77], [5.491, 4.304, 19.4], [9.352, 0.865, 20.897], [0.305, 4.152, 19.595], [7.01, 2.997, 18.897], [7.885, 7.706, 24.714], [2.111, 9.335, 15.373], [10.457, 8.152, 14.669], [1.263, 7.711, 23.254], [9.298, 4.162, 20.95], [2.635, 0.708, 24.724], [0.173, 0.799, 19.453], [9.19, 7.813, 20.477], [3.931, 5.958, 24.35], [5.737, 0.662, 17.136], [6.515, 4.209, 23.247], [6.851, 0.78, 21.072], [10.326, 7.71, 24.777], [5.082, 4.208, 24.775], [2.637, 7.711, 24.726], [6.647, 9.171, 19.026], [1.534, 4.237, 21.178], [9.174, 9.458, 24.345], [2.671, 5.962, 22.769], [0.144, 2.46, 22.956], [5.39, 9.46, 22.957], [4.027, 4.128, 20.822], [9.176, 2.459, 24.346], [2.37, 8.82, 17.253], [5.401, 7.665, 19.558], [5.077, 0.709, 24.777], [2.999, 2.296, 20.659], [7.884, 0.711, 24.71], [10.324, 0.709, 24.774], [0.237, 7.461, 19.269], [1.468, 7.658, 21.01], [7.887, 4.211, 24.723], [6.767, 7.74, 21.145], [6.507, 0.71, 23.245], [7.918, 2.467, 22.762], [7.95, 9.62, 20.553], [0.147, 5.961, 22.961], [10.329, 4.207, 24.776], [1.471, 0.61, 21.085], [1.261, 0.71, 23.252], [9.176, 5.957, 24.348], [8.516, 2.429, 15.735], [9.563, 5.419, 16.195], [6.51, 7.71, 23.244], [8.265, 7.866, 16.936], [2.894, 5.923, 20.686], [9.085, 10.146, 18.743], [4.048, 7.68, 21.051], [2.669, 2.456, 22.77], [8.147, 5.975, 20.644], [5.392, 2.46, 22.957], [8.045, 2.48, 20.624], [4.234, 2.644, 18.782], [9.542, 2.638, 18.789], [9.924, 1.668, 13.086], [2.811, 0.389, 17.39], [5.73, 7.853, 13.985], [4.197, 1.524, 17.304], [3.945, 0.582, 20.576], [3.982, 5.442, 16.654], [4.199, 6.511, 13.069], [9.46, 5.682, 18.958], [7.912, 10.226, 15.008], [9.437, 7.152, 15.832], [3.785, 8.801, 18.815], [0.473, 7.722, 17.198], [7.58, 9.974, 17.193], [10.351, 0.274, 15.252], [4.053, 2.455, 15.882], [4.019, 5.298, 14.892], [1.473, 5.855, 19.213], [8.196, 3.926, 17.343], [8.19, 6.889, 14.434], [0.618, 0.834, 11.446], [6.742, 6.015, 19.214], [1.245, 9.417, 19.054], [5.612, 4.675, 17.199], [8.82, 1.194, 14.45], [2.637, 4.507, 17.15]]}, "structure_after_r2SCAN": {"cell_angstrom": [10.5, 10.5, 30.0], "elements": "O O O O O O O O Si O Si O O O Si O Si O O Si O Si O O Si Si Si O O O Si O O O Si O Si O O O Si O O O O O O O O Si Si Si Si O Si O O O O Si O O Si O Si O Si O O O Si Si Hf O O Hf Hf O O O O Hf O O O O O Hf O Hf O O O O Hf O O Hf O Hf O Hf O O O O O O Hf O O O O Hf Hf Hf O Hf O O Hf O O O Hf O Hf O O O Hf Hf O O Hf O Hf O O O Hf O Hf O O O O O W O W Ho O O W O O Ho O O O O Ho O Ho O O O W O", "tags": "00101010110110110010100000011110010101010110100010100010111100111010101121212222121221211112112121121212221122221211212211212212212211211112121111111111111111111111111111", "positions_angstrom": [[5.346, 7.885, 5.542], [6.791, 5.822, 5.942], [7.64, 10.085, 10.425], [0.037, 2.566, 6.758], [6.355, 6.078, 12.306], [3.437, 4.273, 8.177], [8.67, 4.892, 12.192], [1.665, 0.792, 5.789], [2.855, 8.96, 10.881], [7.318, 1.993, 10.352], [1.586, 2.216, 6.552], [7.264, 4.99, 9.97], [9.255, 8.048, 10.006], [2.336, 8.826, 7.288], [8.146, 0.833, 9.514], [2.644, 2.297, 12.107], [7.77, 0.373, 6.39], [4.191, 5.452, 5.918], [6.305, 3.582, 12.049], [1.474, 7.513, 7.764], [5.217, 1.199, 11.935], [8.383, 5.905, 6.212], [7.542, 0.557, 7.986], [5.347, 9.317, 7.738], [9.937, 8.491, 6.002], [5.214, 8.133, 8.853], [2.143, 9.734, 5.927], [0.687, 4.135, 12.163], [3.086, 8.114, 12.174], [3.869, 8.424, 9.711], [7.799, 8.522, 10.585], [5.153, 6.782, 7.937], [8.458, 3.424, 8.077], [1.776, 3.388, 10.036], [2.932, 2.97, 8.992], [3.001, 0.1, 10.982], [5.375, 6.476, 6.34], [7.775, 8.201, 12.165], [8.534, 5.994, 7.837], [1.217, 9.049, 10.496], [9.028, 3.075, 6.579], [7.431, 1.513, 13.111], [9.845, 4.841, 9.885], [8.937, 9.77, 6.091], [0.192, 6.637, 11.606], [9.098, 7.178, 5.465], [3.725, 9.862, 5.486], [1.899, 6.135, 6.985], [9.72, 0.98, 9.745], [8.52, 4.809, 8.947], [6.98, 7.334, 13.274], [2.922, 4.879, 6.746], [5.168, 9.394, 6.109], [10.449, 7.977, 7.456], [0.656, 9.491, 14.385], [0.84, 8.941, 5.223], [6.507, 7.911, 9.807], [3.274, 4.928, 11.747], [0.776, 9.844, 12.859], [2.178, 3.828, 11.586], [6.382, 10.398, 5.676], [2.355, 1.893, 7.938], [0.297, 7.686, 10.37], [4.089, 2.261, 9.87], [6.627, 2.007, 11.822], [8.192, 1.866, 5.882], [3.81, 1.473, 11.264], [2.261, 3.598, 5.954], [1.29, 6.978, 9.279], [8.988, 4.465, 5.727], [10.104, 5.121, 11.474], [7.157, 4.853, 11.584], [3.623, 2.373, 24.166], [3.929, 5.88, 18.876], [2.334, 4.126, 24.536], [2.558, 9.358, 20.438], [0.957, 4.125, 23.066], [-0.165, 9.375, 22.77], [7.615, 5.868, 22.575], [7.609, 9.37, 22.575], [1.215, 2.351, 19.096], [3.619, 9.373, 24.167], [3.33, 7.156, 16.607], [5.088, 5.874, 22.768], [4.773, 7.623, 24.587], [6.441, 4.136, 20.918], [2.361, 9.373, 22.583], [5.206, 4.207, 19.202], [9.065, 0.782, 20.688], [0.03, 4.077, 19.428], [6.753, 2.934, 18.7], [7.579, 7.622, 24.528], [2.012, 9.203, 15.195], [10.318, 8.049, 14.527], [0.956, 7.626, 23.068], [9.009, 4.072, 20.77], [2.328, 0.623, 24.538], [-0.108, 0.721, 19.251], [8.892, 7.74, 20.292], [3.625, 5.873, 24.164], [5.478, 0.558, 16.904], [6.208, 4.124, 23.061], [6.559, 0.696, 20.869], [10.02, 7.626, 24.591], [4.775, 4.124, 24.588], [2.331, 7.626, 24.539], [6.368, 9.05, 18.818], [1.253, 4.143, 20.999], [8.868, 9.373, 24.159], [2.365, 5.877, 22.582], [-0.163, 2.375, 22.77], [5.084, 9.375, 22.771], [3.74, 4.034, 20.634], [8.87, 2.374, 24.16], [2.147, 8.749, 17.098], [5.102, 7.569, 19.382], [4.771, 0.624, 24.59], [2.707, 2.218, 20.483], [7.578, 0.626, 24.524], [10.018, 0.624, 24.588], [-0.038, 7.399, 19.125], [1.166, 7.588, 20.837], [7.581, 4.126, 24.537], [6.466, 7.66, 20.956], [6.201, 0.625, 23.058], [7.612, 2.382, 22.576], [7.644, 9.537, 20.352], [-0.16, 5.876, 22.775], [10.022, 4.122, 24.59], [1.172, 0.533, 20.896], [0.954, 0.625, 23.066], [8.869, 5.872, 24.162], [8.489, 2.387, 15.645], [9.455, 5.316, 16.084], [6.204, 7.625, 23.058], [8.111, 7.776, 16.784], [2.615, 5.832, 20.514], [8.774, 10.091, 18.528], [3.751, 7.593, 20.88], [2.363, 2.371, 22.584], [7.846, 5.889, 20.456], [5.085, 2.375, 22.77], [7.753, 2.393, 20.44], [3.97, 2.534, 18.59], [9.276, 2.573, 18.594], [9.922, 1.621, 13.025], [2.539, 0.324, 17.224], [5.642, 7.811, 13.944], [3.945, 1.435, 17.1], [3.657, 0.508, 20.441], [3.685, 5.361, 16.483], [4.126, 6.495, 12.992], [9.17, 5.599, 18.794], [7.833, 10.195, 14.882], [9.322, 7.047, 15.723], [3.512, 8.748, 18.667], [0.29, 7.636, 17.045], [7.296, 9.823, 16.998], [10.293, 0.172, 15.157], [3.759, 2.38, 15.692], [3.726, 5.246, 14.713], [1.183, 5.782, 19.058], [8.041, 3.845, 17.214], [8.072, 6.758, 14.333], [0.61, 0.825, 11.398], [6.45, 5.929, 19.031], [0.958, 9.342, 18.881], [5.29, 4.583, 17.032], [8.798, 1.144, 14.376], [2.313, 4.458, 16.974]]}, "notes_on_the_results": {"known_limit": "Where our DFT code holds a lanthanide's 4f shell in the core, it uses pslibrary's PAW files with an added f projector. That projector was set by agreement with VASP, so a repeat in VASP isn't wholly independent. "}, "run_times": ["melt and quench of 2 cells with the learned potential PET-MAD, 64 runs (170 atoms): 2,266 to 6,085 s each on 4 vCPUs (AMD EPYC, Intel Xeon).", "r²SCAN relaxation in our DFT code, 127 runs (170 atoms): 151 to 2,371 s each on 16 vCPUs (AMD EPYC, Intel Xeon).", "HSE06 single point in our DFT code, 4 runs (170 atoms): 523 to 592 s each on 16 vCPUs (AMD EPYC)."]}